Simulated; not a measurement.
{"property": "migration barrier, by several methods", "host": "BN", "host_structure": "zinc-blende", "defect": "interstitial Co", "charge": 0, "unpaired_electrons": 1, "definition": "The highest point of the lowest path that was found on which the guest can travel without end in at least one direction, counted from the defect's lowest form (a form is a relaxed local minimum), at a fixed charge and spin. As for diffusion in equilibrium, the path needn't pass through that form, though a guest that starts there has to get out of it first. The guest may take a host atom's site while that atom stays beside it (within 3.3 Å for the lowest form, unless the path has a lower one, and about 4.7 Å on the way, or 0.3 Å more in the larger cell). It leaves out the energy to form the defect, and any trapping at others. That path is r²SCAN's, for travel in all three dimensions. A rough first look in r²SCAN tried the charges +3, +2, +1 and 0. This one was taken as the lowest of those over part of the gap. It needn't be the stable one at a given Fermi level.", "in_every_method": "The structures are r²SCAN's, in fixed supercells on the host's r²SCAN lattice, and the other methods' values are at those. A method shares the doubts of those that it builds on. There is no zero-point, thermal or spin–orbit term, and the two functionals have no added dispersion term. The number of unpaired electrons is held.", "check_against_measurements": "Only the two functionals were set against measurements of anything like this defect. The search can miss a lower form or path, which no later method would mend, and a measured barrier can include trapping or be along a harder direction.", "methods": [{"method": "r²SCAN", "program": "dft", "how": "Plane-wave PAW DFT, on the host's r²SCAN lattice, with the supercell fixed and all atoms free. Forms were relaxed from many starts and joined by climbing-image elastic bands, in r²SCAN at 420 eV, in 128 sites with one mean-value k-point. The search then went on from its low forms and hops in 432 sites with the Γ point. In all it took 115 relaxations and 94 bands in r²SCAN. r²SCAN's barrier is from single points on the deciding structures, at 520 eV with one mean-value k-point. Those runs were made earlier, and aren't among the times below.", "known_error": "It missed 10 loosely measured barriers of interstitials, most in nitrides, by 0.43 eV on average (at worst 1.15 too low).", "barrier_eV": 0.86}, {"method": "HSE06", "program": "dft", "how": "r²SCAN's value, plus the change from r²SCAN to HSE06 in self-consistent single points, in 128 sites at 520 eV with one mean-value k-point.", "known_error": "With its own structures it did about as well as r²SCAN on those.", "barrier_eV": 0.86}, {"method": "RPA+ on r²SCAN's orbitals", "program": "dft", "how": "r²SCAN's value, plus the change from r²SCAN to exact exchange with random-phase correlation and a local short-range correction, evaluated once on r²SCAN's orbitals. That is for the whole cell of 128 sites at 500 eV, without the cores' correlation, at the one k-point (½, ½, 0).", "known_error": "It wasn't checked on this sort of defect, and was no nearer than r²SCAN to other guests' measured barriers. Another k-point moved its change by up to 0.24 eV in a test with a small gap, and by 0.03 or less in four others.", "barrier_eV": 0.83, "each_run_with_its_scf": ["21.5 minutes on 32 vCPUs, with 27 GiB", "21.1 minutes on 32 vCPUs, with 27 GiB"]}, {"method": "RPA+ on HSE06's orbitals", "program": "dft", "how": "HSE06's value, plus the change from HSE06 to exact exchange with random-phase correlation and a local short-range correction, evaluated once on HSE06's orbitals. That is for the whole cell of 128 sites at 500 eV, without the cores' correlation, at the one k-point (½, ½, 0).", "known_error": "It wasn't checked on this sort of defect, and was no nearer than r²SCAN to other guests' measured barriers. Other k-points moved its change by up to 0.05 eV in five hops in Si and Ge.", "barrier_eV": 0.81, "each_run_with_its_scf": ["17.3 minutes on 32 vCPUs, with 34 GiB", "23.2 minutes on 32 vCPUs, with 34 GiB"]}, {"method": "CCSD(T) embedded in RPA+", "program": "dft", "how": "The value in RPA+ on HSE06's orbitals, plus the change when coupled cluster with singles, doubles and perturbative triples replaces it for 65 electrons on and around 1 Co, 4 B and 6 N, in the same cell and at the same k-point. It keeps about 8 to 11 virtual natural orbitals for each occupied one, with an MP2 correction for more. The rest of the crystal stays in RPA+.", "known_error": "It wasn't checked on this sort of defect, and was no nearer than r²SCAN to other guests' measured barriers. A larger region or more virtual orbitals moved it by up to 0.03 eV in five simple closed-shell hops.", "barrier_eV": 0.79, "each_run_with_its_scf_and_rpa": ["127.2 minutes on 60 vCPUs, with 64 GiB", "110.7 minutes on 60 vCPUs, with 63 GiB"]}], "warnings_in_those_runs": {"correlation_precision": "With these settings, the correlated method runs partly below double precision."}, "structures": {"about": "r²SCAN's places in the smaller cell, in Å, of the atoms near the change, at the minimum and then at the saddle, where like atoms are paired by nearness. The saddle needn't lie beside the minimum, so the arrows needn't show a single hop, and an atom's periodic image may be nearer to the guest than the place that is shown. A star marks CCSD(T)'s region.", "unit_cell_ang": [[3.61, 0.0, 0.0], [0.0, 3.61, 0.0], [0.0, 0.0, 3.61]], "supercell_ang": [[0.0, 7.219, 7.219], [7.219, 0.0, 7.219], [7.219, 7.219, 0.0]], "atoms": ["Co* 0.00 0.00 0.00 → 0.29 -0.66 0.53", "B* -0.18 -1.72 -0.56 → -0.19 -1.80 -0.61", "B* -0.55 0.20 1.73 → -0.52 0.44 1.63", "N* 0.56 -0.81 -1.48 → 0.62 -0.67 -1.36", "N* -1.48 -0.54 0.83 → -1.47 -0.42 0.77", "N* 0.82 1.48 0.56 → 0.60 1.30 0.61", "B* 1.72 0.56 -0.19 → 1.62 0.35 -0.27", "B* 1.48 -1.47 1.48 → 1.62 -1.45 1.54", "N* 0.61 -2.43 0.56 → 0.61 -2.55 0.52", "N* 0.56 -0.60 2.44 → 0.60 -0.57 2.49", "N* -1.19 1.20 -1.19 → -1.20 1.20 -1.20", "B -0.30 0.24 -2.19 → -0.31 0.29 -2.13", "B -2.19 0.31 -0.23 → -2.17 0.34 -0.27", "B -0.24 2.20 -0.30 → -0.31 2.13 -0.30", "N 2.44 -0.55 0.62 → 2.54 -0.57 0.61", "B -2.18 -1.54 1.56 → -2.17 -1.46 1.53", "B -0.31 -3.30 1.49 → -0.31 -3.32 1.48", "N -1.21 -2.42 2.42 → -1.20 -2.38 2.39", "B -0.32 -1.51 3.33 → -0.31 -1.49 3.32", "N -1.25 -2.45 -1.25 → -1.26 -2.47 -1.28", "N 2.46 1.26 -1.25 → 2.41 1.22 -1.21", "N -1.25 1.26 2.46 → -1.28 1.30 2.49", "B 1.56 -1.55 -2.18 → 1.54 -1.52 -2.16", "B 1.52 -3.32 -0.32 → 1.54 -3.35 -0.33", "B 1.55 2.19 1.56 → 1.51 2.13 1.52", "B 1.49 0.32 3.31 → 1.51 0.33 3.32", "N 2.43 -2.41 -1.21 → 2.43 -2.40 -1.22", "B 3.31 -1.48 -0.31 → 3.35 -1.50 -0.31", "N -3.02 -0.59 -1.19 → -3.02 -0.59 -1.21"]}, "run_times": ["r²SCAN single point, in the DFT code, 2 runs (129 atoms): 14 s each on 16 vCPUs (AMD EPYC).", "HSE06 single point, in the DFT code, 2 runs (129 atoms): 99 to 100 s each on 16 vCPUs (AMD EPYC).", "RPA+ single point on r²SCAN's orbitals, in the DFT code, 2 runs (129 atoms): 1,270 to 1,289 s each on 32 vCPUs (AMD EPYC).", "RPA+ single point on HSE06's orbitals, in the DFT code, 2 runs (129 atoms): 1,040 to 1,396 s each on 32 vCPUs (AMD EPYC).", "CCSD(T) within RPA+ single point on HSE06's orbitals, in the DFT code, 2 runs (129 atoms): 6,644 to 7,636 s each on 60 vCPUs (Intel Xeon)."]}